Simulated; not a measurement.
{"formula": "Ba2Zn2ClF7", "space_group": "P2_1/m", "property": "band gap under pressure", "method": {"name": "r²SCAN, from cells of slightly less and more volume with the shape and atoms relaxed, at 0 K", "program": "dft", "known_error": "In our tests of r²SCAN on nine mostly stiff crystals without moments, the gap's dE/d ln V was on average 1.0 eV from the measured one and its dE/dP 7 meV per GPa, though a soft crystal's error per GPa can be many times that."}, "notes": ["The remaining notes are on the crystal's structure and ground state.", "The gap of a halide in r²SCAN is typically 25 to 35% too narrow, by our tests."], "structure": {"cell": {"a": 7.668, "b": 5.797, "c": 8.923, "beta": 106.9}, "sites": [["Ba", "2e", 0.1662, 0.25, 0.4107], ["Ba", "2e", 0.2017, 0.25, 0.9267], ["Zn", "2e", 0.6724, 0.25, 0.2662], ["Zn", "2e", 0.6851, 0.25, 0.8281], ["Cl", "2e", 0.62, 0.25, 0.5311], ["F", "2e", 0.7544, 0.25, 0.0678], ["F", "4f", 0.1271, 0.5075, 0.1587], ["F", "4f", 0.1396, 0.5014, 0.6549], ["F", "4f", 0.493, 0.0024, 0.1702]], "relaxed_in": "r²SCAN", "starting_structure": "a measured one from the Crystallography Open Database"}, "values": {"gap_slope_with_pressure_meV_per_GPa": 42.8, "gap_slope_with_log_volume_eV": -2.76, "least_direct_gap_slope_with_log_volume_eV": -2.83, "hydrostatic_bulk_modulus_GPa": 64.5}, "ground_state": {"method": "r²SCAN", "program": "dft", "energy_above_hull_meV_per_atom": 0, "band_gap_eV": 5.24, "magnetic_order": "none"}, "notes_on_the_results": {"notes": ["With 2% less and more volume (steps of 0.02 in ln V), and the shape and atoms relaxed, the pressure changes by +1.35 and −1.23 GPa, which is a bulk modulus of 64.5 GPa. Each 1% of volume changes a by 0.47%, b by 0.22% and c by 0.32%, and the angles too.", "The r²SCAN gap changes by +55 meV when squeezed and by −56 meV when stretched, so dE/d ln V is −2.76 eV and dE/dP is 42.8 meV per GPa.", "The least direct gap changes by +56 meV when squeezed and by −57 meV when stretched, so its dE/d ln V is −2.83 eV and its dE/dP is 43.9 meV per GPa."]}, "run_times": {"this_property": ["r²SCAN relaxation in a fixed cell, 7 runs (24 atoms, 120 k-points): from 15 s (1 step) to 31 s (5 steps) on 16 vCPUs (AMD EPYC), summing to 2.9 min.", "r²SCAN single point with band energies, 3 runs (24 atoms, 24 k-points, bands at 58 k-points): 12 to 14 s each on 16 vCPUs (AMD EPYC), summing to 40 s.", "Together these used 57 vCPU-minutes."]}}